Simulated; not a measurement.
{"formula": "Sr2CdRhO6", "space_group": "P2_1/c", "property": "band gap", "method": {"name": "HSE06, without phonons or spin–orbit coupling", "program": "dft", "known_error": "In our one test on a magnet of a 4d or 5d metal HSE06's gap was about 2 eV wider than the measured one, and in 44 magnetic insulators of 3d metals it missed by 0.7 eV on average."}, "notes": ["Whether the gap is direct is judged in the zone of the magnetic cell, which is twice as large as the crystal's primitive cell and folds its bands.", "The remaining notes are on the crystal's structure and ground state.", "r²SCAN can choose the wrong magnetic order, or give one to a crystal that really has none."], "caution": "The crystal's structure or ground state is in some doubt; see the notes after the results.", "structure": {"cell": {"a": 5.698, "b": 5.832, "c": 9.876, "beta": 125.01}, "sites": [["Sr", "4e", 0.26, 0.0482, 0.7496], ["Cd", "2a", 0, 0, 0], ["Rh", "2d", 0.5, 0, 0.5], ["O", "4e", 0.1884, 0.0242, 0.2697], ["O", "4e", 0.2663, 0.6878, 0.0397], ["O", "4e", 0.3618, 0.2279, 0.0458]], "relaxed_in": "r²SCAN", "starting_structure": "a calculated one from the Alexandria database"}, "values": {"band_gap_eV": 1.56, "gap_type": "indirect", "least_direct_gap_eV": 1.6}, "ground_state": {"method": "r²SCAN", "program": "dft", "energy_above_hull_meV_per_atom": 4, "band_gap_eV": 0.74, "magnetic_order": "antiferromagnetic"}, "notes_on_the_results": {"notes": ["The remaining notes are on the crystal's structure and ground state.", "The ground state leaves out spin–orbit coupling, which is strong on Rh, and can change or remove the moments, and with them the order and any gap."]}, "run_times": {"this_property": ["HSE06 single point with band energies (40 atoms, 18 k-points, bands at 10 k-points, spin-polarised): 3.5 min on 32 vCPUs (Intel Xeon)."]}}